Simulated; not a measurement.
{"formula": "SrCa14Mg", "space_group": "P4/mmm", "property": "plasma frequency and Fermi velocity", "method": {"name": "r²SCAN", "program": "The DFT code and BoltzTraP2 26.3.1", "known_error": "In our tests on 28 metals, its plasma frequencies missed the measured ones by 13% in the median and were mostly too high, most of all in the magnets Fe and FeSn, at 1.7 and 2.6 times the measured."}, "notes": ["BoltzTraP2 interpolated the bands from 1443 irreducible k-points. The sums over the Fermi surface are at 300 K, without spin–orbit coupling. The plasma frequency is Drude's, unscreened. All electrons are taken to have one mean free path λ, which isn't calculated. Correlations that make electrons heavier are left out."], "values": {"plasma_frequency_eV": 2.95, "rms_fermi_velocity_1e5_m_per_s": 3.61, "resistivity_times_mean_free_path_1e-16_ohm_m2": 22.1}, "structure": {"cell": {"a": 7.897, "c": 10.873}, "sites": [["Sr", "1a", 0, 0, 0], ["Ca", "1b", 0, 0, 0.5], ["Ca", "1d", 0.5, 0.5, 0.5], ["Ca", "2e", 0, 0.5, 0.5], ["Ca", "2f", 0, 0.5, 0], ["Ca", "8r", 0.2576, 0.2576, 0.2456], ["Mg", "1c", 0.5, 0.5, 0]], "relaxed_in": "r²SCAN", "starting_structure": "a calculated one from the Alexandria database"}, "ground_state": {"method": "r²SCAN", "program": "dft", "energy_above_hull_meV_per_atom": 32, "magnetic_order": "none"}, "notes_on_the_results": {"notes": ["On their own k-mesh, these sums have 1.08 states per eV and atom at the Fermi level.", "The resistivity times λ is 21.9 × 10⁻¹⁶ Ω m² in the ab plane and 22.5 along c, with a harmonic mean of 22.1."]}, "run_times": {"this_property": ["r²SCAN single point with band energies, 11 runs (16 atoms, 64 k-points): from 15 s (bands at 20 k-points) to 2.1 min (bands at 1,443 k-points) on 16 vCPUs, summing to 8.4 min.", "BoltzTraP2, band interpolation and Boltzmann transport, 6 runs (16 atoms): from 2 s (13 bands, 20 irreducible k-points) to 24 s (14 bands, 1,443 irreducible k-points) on 4 vCPUs (AMD EPYC), summing to 43 s.", "Together these used 2.3 vCPU-hours."]}}